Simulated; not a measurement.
{"fragment": "MoBr", "formula": "MoBr", "face": "Mo₃Si(110)", "about": "Part of a network of reactions for the thermal atomic layer deposition of Mo3Si on itself. The slab was cut from the crystal at rev-vdW-DF2's lattice (a = 4.891 Å), and is 6.7 Å thick, with its lowest 44% of atoms held and Si outermost. In rev-vdW-DF2 it had the lowest surface energy of 15 endings of 5 low-index faces that aren't polar, each in its smallest cell, at chemical potentials midway between those of the film's equilibria with its two neighbouring solids. In rev-vdW-DF2's tests of this slab with Cl, CO and an adatom, a finer k-mesh than the energies' moved an energy of adsorption by up to 0.008 eV (0.5%), a wider cell (where the site was the same) by 0.005 eV (0.3%), and more held layers by 0.05 eV (3.1%), where the percentages are of those energies' mean size.", "method": "Plane-wave PAW DFT. rev-vdW-DF2 made the structures and vibrations, from starts that learned potentials proposed, and r²SCAN+rVV10, optB88-vdW and RPBE are single points on those structures. optB88-vdW is close kin to rev-vdW-DF2, so their agreement shows little, and RPBE has no dispersion, so it binds large fragments too weakly. A star marks what is adsorbed. Each fragment is alone in its cell on a clean face, where a film that grows is crowded and rough. Energies are electronic, with no zero-point energy unless they say so. The slab is Mo48Si24, with its lowest 32 atoms held, in a cell of 1.35 nm² by 22.5 Å, with a dipole correction. Its k-mesh is 2×2 shifted for structures and 3×3 shifted for energies, which are extrapolated from a Gaussian smearing of 0.2 eV. Each energy had a search for lower electronic states. rev-vdW-DF2's also tested for a magnet, and the other methods have spin only where it found one. Free molecules and solids were relaxed in rev-vdW-DF2 too, in cells and meshes of their own, and each method has one cutoff for them and the slab. Atoms count as bonded within 1.22 times the sum of their covalent radii plus 0.1 Å, and hollows of different stacking aren't told apart. Wavenumbers are with the slab held still, so by the reduced mass the stretch of a bond to one of its atoms is too low, by up to about half where that atom is much the lighter.", "search": "The learned potential PET-MAD relaxed 40 starts, which were made by docking it at random sites. It then tried 16 changes to the lowest. Another learned potential relaxed 48 more starts. DFT relaxed 5 of the proposed structures.", "known_errors": ["Against 9 binding energies of H, O and small molecules on Ru, Rh and Ir, derived from measurements, the mean absolute error was 0.33 eV (29% of the mean size) in rev-vdW-DF2, 0.49 (43%) in r²SCAN+rVV10, 0.33 (29%) in optB88-vdW and 0.29 (25%) in RPBE. In rev-vdW-DF2, all of them were too strong. RPBE's error is mostly that of NH₃ and two alkanes, which it binds too weakly or not at all. In rev-vdW-DF2, 7 differences between them of over 0.2 eV (0.61 on average) were 25% off, and 100% had the right sign. So rev-vdW-DF2 missed our pass mark (0.2 eV and 25%, with differences under 50% off and 85% right in sign). Trends between faces are barely tested. No measured case had a halogen, a precursor or a large ligand, or was on Mo or a compound.", "In all 26 whole reactions that were checked against tabulated enthalpies (of metal halides, carbonyls and RuO₄), all four methods put the way from the gaseous precursor to the film too far uphill, by a mean 1.6 to 1.9 eV a molecule (47% to 57% of the mean size). Their spread doesn't show this error, and how it's shared among the steps is unknown.", "A random 75 early fragments were searched again, about three times as hard and from another seed. In rev-vdW-DF2 that found a state over 0.1 eV lower (3% of a mean formation energy) in 6 of them, by at most 0.8 eV. The larger ones among them had had about 50 to 65 starts on PET-MAD, where later ones have 112."], "formation_energy_eV": {"reaction": "Mo(solid) + HBr(g) → MoBr* + 0.5 H2(g)", "rev-vdW-DF2": -0.91, "r²SCAN+rVV10": -0.95, "optB88-vdW": -0.99, "RPBE": -0.76, "range": "0.23 eV, 25% of their mean size (0.08 eV without RPBE)", "signs": "agree"}, "in_rev-vdW-DF2": {"bonded": "Mo to 3 Mo and 3 Si", "bonds_to_the_slab_Å": {"Mo1–Mo(s)": [2.44, 2.86, 2.86], "Mo1–Si(s)": [2.54, 2.73, 2.73]}, "own_bonds_Å": {"Mo1–Br2": 2.43}, "bader_charge_e": 0.04, "bader_charges_e": {"Mo1": 0.51, "Br2": -0.47}, "work_function_eV": {"clean": 4.7, "with_it": 5.08}, "d_band_centre_of_the_bonded_atoms_when_clean_eV": -0.36, "largest_move_of_a_slab_atom_Å": 0.16, "wavenumbers_cm-1": "21 26 94 125 177 287", "poses_and_their_eV_above_it_on_the_structures_mesh": [["Mo to 3 Mo and 3 Si", 0.0], ["Mo to 3 Mo and 2 Si; Br to 1 Mo", 0.47]], "structure_Å": "Mo1 0.00 0.00 0.92; Br2 0.06 0.06 3.34; Mo(s) 0.61 -1.28 -1.57; Mo(s) -1.41 0.16 -1.57; Mo(s) 1.07 1.52 -0.65; Si(s) -1.32 2.25 0.10; Si(s) 2.55 -0.49 0.10; Si(s) -1.39 -1.95 0.07"}, "run_times": ["a search for a fragment's poses with the learned potential PET-MAD (74 atoms): 146 s on 16 vCPUs (AMD EPYC).", "relaxations with a learned potential, and not DFT (74 atoms): 10 s on one shared H100.", "rev-vdW-DF2 relaxation of a slab, 6 runs (72 to 74 atoms): 31 to 204 s each on 16 vCPUs (AMD EPYC, Intel Xeon).", "rev-vdW-DF2 single point on a slab, with a search for lower electronic states, 3 runs (72 to 74 atoms): 19 to 311 s each on 16 vCPUs (AMD EPYC).", "r²SCAN+rVV10 single point on a slab, with a search for lower electronic states, 2 runs (72 to 74 atoms): 95 to 211 s each on 16 vCPUs (AMD EPYC).", "optB88-vdW single point on a slab, with a search for lower electronic states, 2 runs (72 to 74 atoms): 30 to 63 s each on 16 vCPUs (AMD EPYC).", "RPBE single point on a slab, with a search for lower electronic states, 2 runs (72 to 74 atoms): 39 to 47 s each on 16 vCPUs (AMD EPYC).", "rev-vdW-DF2 force constants of an adsorbate by finite differences in the DFT code (74 atoms): 253 s on 16 vCPUs (AMD EPYC)."]}